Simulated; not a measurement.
{"property": "binding of a point defect to a dislocation", "host": "Al", "host_structure": "fcc", "dislocation": "1/2⟨110⟩ edge dislocation", "burgers_vector": "1/2⟨110⟩, 2.84 Å long", "line": "⟨112⟩", "glide_plane": "{111}", "defect": "interstitial H", "series": ["Interstitials at the 1/2⟨110⟩ edge dislocation in Al, by defect", "Interstitial H at the dislocations of Al, by dislocation", "Interstitial H at the 1/2⟨110⟩ edge dislocation in fcc elements, by host"], "definition": "The defect's energy in the perfect crystal less that at its best place found at the core, each over the same cell without it, so that a positive value means attraction. The defect is defined by the atoms added and removed, and may take any shape.", "cell": "A periodic cell of 744 atoms, 9.8 Å long along the line, has two straight dislocations of opposite sign. Each lies 25 Å from the nearest other, and the cell was strained to cancel its mean normal stresses across the line, which leaves shear stresses of up to 0.4 GPa. Like dislocations repeat every 44 Å on a glide plane, which makes a split or spread core narrower than a lone one. One dislocation takes the defect.", "method": "Plane-wave PAW DFT in our DFT code, at 0 K, with no vibrations or spin–orbit coupling. Every run has a cutoff of 330 eV (the middle of its fade, and below the program's default for many elements) and Gaussian smearing of 0.25 eV. PBEsol relaxed the structures, at its own lattice. The values in r²SCAN and RPBE are single points on those, scaled to each one's own volume. Each supercell's energy follows our DFT code's search for lower electronic states, magnetic ones included. The reference is a perfect supercell of 288 atoms with the same length along the line. Forces are under 0.02 eV/Å, with the atoms over 11 Å across the line from the defect held, on a 1×1×2 k-mesh that is shifted by a quarter step. Half-shifted meshes of 2×2×7 and 3×3×7 in the two cells, run from the same moments with no new search, change PBEsol's binding by +0.00 eV, which is added to each method's value. They also decide between places within 0.08 eV.", "search": "At the core the learned potential PET-MAD made 72 relaxations, from unlike hollows and other places and from random leaps. DFT relaxed 4 structures: the lowest of those. The perfect crystal was searched likewise, with 3 in DFT.", "known_errors": "This kind of calculation narrowly missed its check against measurements. r²SCAN gave 9 of 13 bindings within a factor of 1.5 (median error 18%), while H in Al, N in Fe, O in Ta and Ag in Al were 36 to 70% too weak. Differences between like cases had 13 of 16 signs right, but a median error of 53%, where 50% was allowed. That covers only the hosts Al, Fe, Ni, Cu, Ag, Ta and W. In a test with embedded-atom potentials, this cell bound a vacancy 16% more strongly in Al and 26% more strongly in Cu than a cell over twice as wide. In 5 DFT repeats, a line at least half as long again changed the binding by 0.015 eV (3%) on average. In 11 random cases, a search twice as wide and from another seed changed none by over 0.03 eV (3%). On nine bindings in Al, Cu, Mo and W, eight of them in smaller cells, r²SCAN in VASP differed by 0.012 eV (2%) on average, and by at most 0.035 eV (9%). On 27 in Al, Nb and Ta it differed by 0.029 eV (4%) on average, and most for Fe, whose moments differed too: by 0.12 eV (14%) in Ta, and by 0.23 eV in Nb, where our DFT code found no binding. In 58 tests of r²SCAN, PBEsol and RPBE on small cells, these settings gave forces within 0.5% of those at 600 eV with the default cores.", "doubts": ["Some of these results are doubtful; see the notes after them."], "binding_energy_eV": {"PBEsol": 0.18, "r²SCAN": 0.18, "RPBE": 0.16}, "agreement": "All find attraction. They span 0.02 eV, or 12% of their mean size.", "by_place": {"about": "PBEsol's binding at each unlike place that it relaxed, on the relaxations' mesh, plus the finer meshes' change of the best place's binding. So the other rows can be 0.1 eV off.", "columns": ["x from the core's middle (Å)", "y", "the clean site's volume (% over the crystal's)", "nearest atoms", "binding (eV)"], "rows": [[-4.2, 0.8, 2.6, "4 Al at 1.87–2.13 Å", 0.18], [-0.8, 0.8, 4.1, "4 Al at 1.84–2.15 Å", 0.14], [-1.0, 1.7, 5.7, "4 Al at 1.91–2.01 Å", 0.14], [-0.9, 1.9, 6.3, "4 Al at 1.90–2.13 Å", 0.13]]}, "structures_in_PBEsol": {"about": "Of the main states. Atoms are given in Å from the guest, with z along the line, and at the core y normal to {111}. The crystal's nearest neighbours are 2.84 Å apart. An interstitial's clean site is the six nearest atoms of the clean cell. A Löwdin charge depends on its basis, and suits only a comparison of the two places.", "clean_core": {"atoms_unlike_the_crystal's_by_common_neighbour_analysis_in_4.92_ang_of_line": {"hcp": 7, "other": 8}}, "at_the_core": {"ang_from_the_core's_middle": 4.2, "side": "on the glide plane", "clean_site's_Voronoi_volume_percent_over_the_crystal's": 2.6, "nearest_atoms": "4 Al at 1.87–2.13 Å", "host_atoms_that_moved_over_0.3_bonds": 0, "Lowdin_charge_e": -0.07, "moment_added_to_the_cell_muB": 0.0, "atoms": ["H 0.00 0.00 0.00", "Al 0.03 0.60 -1.77", "Al -1.58 0.65 0.77", "Al -0.63 -1.86 -0.26", "Al 1.82 0.53 0.99", "Al 2.06 -1.88 -0.36", "Al 0.73 -1.87 2.14", "Al 0.21 2.79 1.55", "Al 0.07 0.56 3.25", "Al -1.30 2.89 -0.92", "Al 1.71 2.75 -0.87", "Al 0.73 -1.84 -2.76", "Al -1.96 -1.70 2.24", "Al -2.94 0.71 -1.75", "Al 3.22 0.51 -1.49", "Al -3.32 -1.61 -0.19", "Al -1.95 -1.69 -2.67"]}, "in_the_perfect_crystal": {"nearest_atoms": "4 Al at 1.87 Å", "host_atoms_that_moved_over_0.3_bonds": 0, "Lowdin_charge_e": -0.1, "moment_added_to_the_cell_muB": 0.0, "atoms": ["H 0.00 0.00 0.00", "Al 0.00 1.87 0.00", "Al 0.00 -0.63 1.76", "Al -1.53 -0.63 -0.88", "Al 1.53 -0.62 -0.88", "Al 0.00 -0.58 -3.26", "Al -1.41 1.73 2.45", "Al -2.83 1.73 -0.01", "Al 1.41 1.73 2.45", "Al -2.83 -0.58 1.63", "Al -1.42 1.73 -2.45", "Al 0.00 -2.89 -1.64", "Al 1.42 1.73 -2.45", "Al 2.83 -0.58 1.63", "Al 2.83 1.73 0.00", "Al -1.42 -2.89 0.82", "Al 1.42 -2.89 0.82"]}}, "notes_on_the_results": {"doubts": ["r²SCAN's binding is 36% below the 0.283 eV that is the median of three thermal desorption studies (Young and Scully, 1998, and two others)."]}, "run_times": ["PBEsol relaxation of the host alone in the dipole's cell, with a search for lower electronic states, in our DFT code (744 atoms): 41 s on one H100.", "a search of a defect's sites and shapes, with the learned potential PET-MAD, 2 runs (288 to 744 atoms): 376 to 488 s each on 16 vCPUs (AMD EPYC, Intel Xeon).", "PBEsol relaxation of the defect in the dipole's cell, with a search for lower electronic states, in our DFT code, 3 runs (745 atoms): 40 to 45 s each on one H200.", "PBEsol relaxation of the defect in the dipole's cell, with a search for lower electronic states, in our DFT code (745 atoms): 51 s on one H100.", "PBEsol single point of the host alone in the dipole's cell, on a finer mesh, in our DFT code (744 atoms): 31 s on one H100.", "PBEsol single point of the defect in the dipole's cell, on a finer mesh, in our DFT code, 2 runs (745 atoms): 29 to 31 s each on one H100.", "PBEsol single point of the defect in the dipole's cell, on a finer mesh, in our DFT code (745 atoms): 31 s on one H200.", "r²SCAN single point of the defect in the dipole's cell, with a search for lower electronic states, in our DFT code (745 atoms): 43 s on one H200.", "r²SCAN single point of the host alone in the dipole's cell, with a search for lower electronic states, in our DFT code (744 atoms): 47 s on one H100.", "RPBE single point of the defect in the dipole's cell, with a search for lower electronic states, in our DFT code (745 atoms): 35 s on one H100.", "RPBE single point of the host alone in the dipole's cell, with a search for lower electronic states, in our DFT code (744 atoms): 30 s on one H200.", "PBEsol relaxation of the host alone in the perfect supercell, with a search for lower electronic states, in our DFT code (288 atoms): 209 s on 8 vCPUs (AMD EPYC).", "PBEsol relaxation of the defect in the perfect supercell, with a search for lower electronic states, in our DFT code, 3 runs (289 atoms): 231 to 234 s each on 8 vCPUs (AMD EPYC).", "PBEsol single point of the host alone in the perfect supercell, on a finer mesh, in our DFT code (288 atoms): 161 s on 32 vCPUs (AMD EPYC).", "PBEsol single point of the defect in the perfect supercell, on a finer mesh, in our DFT code, 2 runs (289 atoms): 112 to 113 s each on 32 vCPUs (AMD EPYC).", "r²SCAN single point of the defect in the perfect supercell, with a search for lower electronic states, in our DFT code (289 atoms): 283 s on 8 vCPUs (AMD EPYC).", "r²SCAN single point of the host alone in the perfect supercell, with a search for lower electronic states, in our DFT code (288 atoms): 309 s on 8 vCPUs (AMD EPYC).", "RPBE single point of the defect in the perfect supercell, with a search for lower electronic states, in our DFT code (289 atoms): 213 s on 8 vCPUs (AMD EPYC).", "RPBE single point of the host alone in the perfect supercell, with a search for lower electronic states, in our DFT code (288 atoms): 231 s on 8 vCPUs (AMD EPYC)."]}